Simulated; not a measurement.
{"material": "amorphous Si₇₂Al₁₅Zr₁₃ oxynitride with 54% N", "family": "silicate glasses and oxynitrides", "design": {"base": "Si", "second": "Zr", "second_percent": 13, "third": "Al", "third_percent": 15, "fourth": null, "fourth_percent": 0, "nitrogen": 54}, "nominal_atomic_percent": {"Al": 5.96, "N": 32.54, "O": 27.72, "Si": 28.62, "Zr": 5.17}, "method": "One cell of this glass, which learned potentials quenched from the melt and DFT then relaxed. One cell's values scatter about the glass's. Springs kept the hot anions from pairing. So fast a quench leaves more disorder than a real glass has, and the composition may really crystallise or unmix. VASP then calculated the cells in r²SCAN+rVV10 at one k-point, without spin. A cell counts as relaxed if no force is over 0.15 eV/Å. A learned potential proposes how the ions follow a strain or a field, and directions in which it slides are pinned. That can leave one cell's modulus a fifth too high. The moduli are Voigt's averages, an upper bound. Neighbours are counted within 1.32 times the cation's usual distance to its three nearest anions, and their means are over the cations. The mean bond length averages each kind of bond's median. The formation energy is from the elements' crystals and molecules, whose runs had their own cutoff and k-meshes, with no correction. The electrons' responses are plain r²SCAN's. The spectrum is of independent electrons on a finer mesh, with the empty bands raised by HSE06's shift. Tauc's line is fitted where α is 30,000 to 200,000 per cm, and no gap is given where it ends well below the cells' lowest transitions. The index is at 633 nm, from ε∞ in a finite field, with that spectrum's dispersion.", "check_against_measurements": {"summary": "Against measurements on dense films and bulk glasses of oxides and oxynitrides, this method's mean error, and its root-mean-square error in a change, were: density 1% low and 5% (45 cases); Young's modulus 18% low and 21% (29 cases); index 1% high and 3% (34 cases); dielectric constant κ 3% low and 37% (76 cases); Tauc gap 13% low and 23% (31 cases, and 1 with no value). Over amorphous materials of all sorts, they were 1% high and 2% for 50 bond lengths, and 1% high and 13% for 53 coordination numbers. No formation energy or thermal conductivity was compared.", "properties": {"density": {"bar": "met", "least_change_taken_as_resolved": "12%"}, "Young's modulus": {"bar": "missed, with an error in a change of 21% (23% among films), against a bar of 11% and 64% for predicting no change", "least_change_taken_as_resolved": "26%"}, "refractive index": {"bar": "missed, with an error in a change of 4.1% among films, against a bar of 3.5% and 19% for predicting no change", "least_change_taken_as_resolved": "7%"}, "dielectric constant κ": {"bar": "missed, with an error in a change of 37% (45% among films), against a bar of 15% and 90% for predicting no change", "least_change_taken_as_resolved": "57%"}, "Tauc gap": {"bar": "missed, with an error in a change of 23%, against a bar of 9% and 39% for predicting no change", "least_change_taken_as_resolved": "26%"}, "mean bond length": {"bar": "missed, with an error in a change of 2.7% among films, against a bar of 2% and 22% for predicting no change", "least_change_taken_as_resolved": "4%"}, "mean coordination number": {"bar": "missed, with an error in a change of 13% (15% among films), against a bar of 10% and 69% for predicting no change", "least_change_taken_as_resolved": "17%"}}}, "atoms_in_the_cell": {"Al": 6, "N": 32, "O": 27, "Si": 28, "Zr": 5}, "density_g_per_cm3": 3.342, "youngs_modulus_gpa": 192.815, "mean_coordination": 4.462, "mean_bond_length_angstrom": 1.812, "formation_energy_ev_per_atom": -2.0, "static_dielectric_constant": 9.729, "refractive_index": 1.947, "tauc_gap_ev": 4.068, "bulk_modulus_gpa": 136.553, "shear_modulus_gpa": 76.232, "electronic_dielectric_constant": 3.678, "hse06_gap_between_levels_at_gamma_ev": 4.145, "failures": [], "structure_from_the_learned_potential": {"cubic_cell_side_angstrom": 10.438, "positions_angstrom": {"Al": [[0.822, 0.543, 3.693], [3.584, 0.54, 6.789], [5.442, 7.146, 3.807], [4.4, 3.114, 1.696], [2.466, 0.774, 1.794], [7.829, 8.634, 0.408]], "N": [[7.276, 4.229, 3.467], [5.886, 8.01, 8.19], [1.877, 10.237, 6.812], [5.449, 6.284, 2.148], [8.49, 9.116, 9.151], [0.779, 5.442, 7.473], [8.805, 4.988, 0.653], [4.773, 8.96, 3.153], [7.207, 1.016, 9.408], [2.732, 2.158, 6.218], [0.735, 3.622, 0.044], [9.807, 7.298, 4.052], [0.876, 2.579, 7.736], [3.471, 4.585, 1.026], [2.995, 7.47, 1.355], [9.887, 1.26, 9.832], [8.652, 5.277, 5.833], [3.109, 3.386, 9.006], [9.073, 6.387, 8.423], [0.251, 8.133, 7.855], [4.657, 6.272, 9.836], [7.879, 2.418, 5.218], [0.786, 6.357, 10.233], [4.549, 0.171, 8.29], [0.774, 5.735, 2.19], [8.308, 2.025, 1.533], [4.416, 0.666, 5.161], [3.71, 10.136, 0.898], [5.845, 3.04, 0.514], [8.16, 8.179, 6.396], [3.274, 4.821, 6.765], [9.094, 3.9, 8.537]], "O": [[7.17, 6.895, 4.189], [5.69, 2.586, 7.922], [6.255, 0.649, 1.63], [9.72, 9.93, 3.75], [4.846, 2.117, 3.08], [3.924, 3.699, 4.486], [8.965, 9.896, 1.258], [1.283, 5.439, 4.945], [2.142, 7.49, 3.755], [2.12, 9.841, 3.006], [4.425, 6.267, 4.867], [7.34, 6.899, 10.339], [9.276, 0.576, 7.379], [2.945, 2.238, 0.983], [2.334, 7.475, 6.424], [2.572, 8.463, 8.776], [6.032, 4.462, 5.928], [0.431, 8.34, 1.741], [8.249, 7.837, 2.026], [5.605, 8.668, 5.532], [2.335, 1.685, 3.544], [6.785, 5.227, 8.748], [0.205, 1.25, 5.235], [6.789, 0.016, 6.97], [6.009, 8.907, 0.541], [6.903, 0.078, 4.145], [0.564, 1.041, 1.922]], "Si": [[6.947, 1.737, 0.493], [0.395, 6.632, 8.656], [0.052, 5.022, 0.785], [5.186, 9.845, 1.592], [5.399, 9.951, 4.518], [10.332, 2.804, 9.145], [9.583, 0.985, 1.081], [8.509, 6.933, 5.133], [9.01, 8.104, 7.926], [0.856, 6.444, 3.761], [1.177, 1.342, 6.574], [9.554, 8.606, 2.716], [3.0, 8.495, 2.785], [6.552, 8.757, 6.875], [2.44, 3.543, 0.102], [6.002, 1.022, 8.168], [1.329, 7.085, 1.201], [4.166, 6.161, 1.027], [4.485, 4.808, 5.505], [6.125, 6.737, 9.229], [8.753, 0.345, 8.911], [1.758, 8.682, 7.385], [3.618, 2.076, 4.518], [9.533, 5.019, 7.28], [2.474, 3.371, 7.447], [7.469, 4.117, 5.164], [8.308, 5.204, 9.484], [2.007, 5.888, 6.345]], "Zr": [[7.428, 5.843, 2.139], [6.99, 2.185, 3.207], [8.532, 0.573, 5.51], [5.059, 4.001, 9.274], [4.251, 9.011, 9.536]]}}, "structure_relaxed_by_dft": {"cubic_cell_side_angstrom": 10.432, "positions_angstrom": {"Al": [[0.795, 0.571, 3.741], [3.582, 0.538, 6.836], [5.428, 7.167, 3.815], [4.405, 3.098, 1.69], [2.433, 0.833, 1.9], [7.82, 8.606, 0.408]], "N": [[7.258, 4.224, 3.471], [5.871, 7.968, 8.169], [1.867, 10.246, 6.825], [5.432, 6.293, 2.142], [8.492, 9.093, 9.163], [0.795, 5.437, 7.421], [8.792, 4.982, 0.664], [4.826, 8.959, 3.153], [7.201, 1.008, 9.409], [2.73, 2.172, 6.239], [0.734, 3.602, 0.071], [9.852, 7.339, 4.031], [0.877, 2.58, 7.763], [3.473, 4.557, 1.043], [3.006, 7.47, 1.196], [9.87, 1.254, 9.85], [8.681, 5.284, 5.798], [3.096, 3.419, 9.007], [9.066, 6.379, 8.4], [0.232, 8.123, 7.8], [4.646, 6.284, 9.815], [7.861, 2.416, 5.219], [0.765, 6.34, 10.194], [4.511, 0.079, 8.368], [0.784, 5.758, 2.158], [8.283, 2.021, 1.552], [4.407, 0.663, 5.192], [3.587, 9.965, 1.144], [5.85, 3.064, 0.501], [8.15, 8.171, 6.376], [3.287, 4.836, 6.774], [9.108, 3.905, 8.541]], "O": [[7.188, 6.901, 4.157], [5.625, 2.502, 7.917], [6.184, 0.685, 1.589], [9.688, 9.954, 3.754], [4.817, 2.095, 3.081], [3.996, 3.687, 4.532], [8.955, 9.891, 1.29], [1.359, 5.478, 4.877], [2.233, 7.52, 3.569], [2.082, 9.893, 3.128], [4.458, 6.269, 4.901], [7.327, 6.875, 10.314], [9.266, 0.566, 7.392], [2.976, 2.186, 0.951], [2.326, 7.5, 6.352], [2.535, 8.384, 8.727], [6.069, 4.477, 5.979], [0.462, 8.379, 1.689], [8.273, 7.812, 2.001], [5.592, 8.65, 5.525], [2.31, 1.765, 3.574], [6.779, 5.186, 8.739], [0.187, 1.274, 5.27], [6.765, 10.415, 6.992], [5.995, 8.918, 0.527], [6.897, 0.087, 4.16], [0.54, 1.079, 1.963]], "Si": [[6.946, 1.755, 0.49], [0.409, 6.628, 8.612], [0.05, 5.019, 0.786], [5.191, 9.827, 1.622], [5.389, 9.946, 4.521], [10.324, 2.797, 9.162], [9.567, 1.002, 1.107], [8.541, 6.941, 5.092], [8.993, 8.098, 7.913], [0.933, 6.509, 3.707], [1.173, 1.354, 6.598], [9.562, 8.643, 2.676], [3.022, 8.655, 2.564], [6.542, 8.724, 6.859], [2.436, 3.527, 0.118], [5.964, 0.939, 8.207], [1.331, 7.092, 1.15], [4.153, 6.137, 1.021], [4.521, 4.817, 5.543], [6.124, 6.693, 9.197], [8.744, 0.331, 8.923], [1.734, 8.679, 7.334], [3.618, 2.085, 4.553], [9.535, 5.01, 7.26], [2.451, 3.402, 7.453], [7.478, 4.122, 5.17], [8.311, 5.203, 9.485], [2.036, 5.9, 6.299]], "Zr": [[7.409, 5.835, 2.143], [6.962, 2.188, 3.233], [8.523, 0.566, 5.521], [5.057, 3.952, 9.236], [4.207, 8.803, 9.553]]}}, "run_times": ["melt and quench on the learned potential PET-MAD-S 1.6 (with VASP's single points, to correct its pressure), 6 runs (96 to 98 atoms): 6,104 to 6,885 s each on 4 vCPUs (AMD EPYC).", "r²SCAN+rVV10 relaxation in VASP, 6 runs (96 to 98 atoms): 365 to 598 s each on 16 vCPUs (AMD EPYC, Intel Xeon).", "r²SCAN response to a field in VASP, 4 runs (98 atoms): 680 to 1,294 s each on 16 vCPUs (AMD EPYC, Intel Xeon).", "r²SCAN+rVV10 force constants in VASP, 4 runs (98 atoms): 328 to 617 s each on 16 vCPUs (AMD EPYC, Intel Xeon).", "r²SCAN+rVV10 elastic constants in VASP, 6 runs (96 to 98 atoms): 559 to 856 s each on 16 vCPUs (AMD EPYC).", "HSE06 levels in VASP, 4 runs (98 atoms): 106 to 182 s each on 16 vCPUs (AMD EPYC).", "r²SCAN optical spectrum in VASP, 4 runs (98 atoms): 674 to 877 s each on 16 vCPUs (AMD EPYC)."]}